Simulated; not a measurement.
{"formula": "MgSe2", "space_group": "P6_3/mmc", "property": "spin–orbit splittings at the band edges", "method": {"name": "r²SCAN with spin–orbit coupling", "program": "dft", "known_error": "In our tests on 11 semiconductors with no atom heavier than tellurium, r²SCAN's split-off energies were typically 5% under the measured ones (in Carrier and Wei, arXiv:cond-mat/0403409), while its gaps are usually too narrow, and its spin splittings have had only one test against measurement (Sakano et al., arXiv:1205.3005)."}, "notes": ["The bands, and so the gap, were made self-consistent with spin–orbit coupling, with no atom moved.", "The crystal has an inversion, which with time reversal keeps every level twofold, so no band's spins are split."], "caution": "The crystal's structure or ground state is in some doubt; see the notes after the results.", "structure": {"cell": {"a": 4.151, "c": 9.848}, "sites": [["Mg", "2a", 0, 0, 0], ["Se", "4f", "1/3", "2/3", 0.1293]], "relaxed_in": "r²SCAN+rVV10", "starting_structure": "a calculated one from the Alexandria database"}, "values": {"r²SCAN_gap_without_the_coupling_eV": 0.24, "r²SCAN_gap_with_the_coupling_eV": 0.23, "valence_top_at": "Γ", "conduction_bottom_at": "Γ", "valence_spin_splitting_meV": 0, "valence_spin_splitting_coefficient_α_eV_Å": 0, "conduction_spin_splitting_meV": 0, "conduction_spin_splitting_coefficient_α_eV_Å": 0}, "ground_state": {"method": "r²SCAN+rVV10", "program": "dft", "energy_above_hull_meV_per_atom": 131, "magnetic_order": "none"}, "notes_on_the_results": {"notes": ["Without the coupling, neither edge is a threefold level that lies clear of the other bands, so no split-off energy is given.", "The remaining notes are on the crystal's structure and ground state.", "The crystal lies 131 meV per atom above another structure of this formula, one from the Materials Project in space group Pa-3.", "In r²SCAN+rVV10, a gap as narrow as this crystal's is often half the real one, or less."]}, "run_times": {"this_property": ["r²SCAN single point, 2 runs (6 atoms): 6 s (108 k-points) and 10 s (324 k-points) on 4 vCPUs (Intel Xeon).", "r²SCAN single point with band energies, 2 runs (6 atoms, 256 k-points): 11 s (bands at 13 k-points) and 19 s (bands at 105 k-points) on 4 vCPUs (Intel Xeon).", "r²SCAN+SOC single point with band energies (6 atoms, 147 k-points, with a search for the band edges over many further k-points): 9 s on 16 vCPUs (Intel Xeon).", "Together these used 5.5 vCPU-minutes."]}}